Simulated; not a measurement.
{"formula": "La2MgPd3Sn4", "space_group": "P-4m2", "property": "Mössbauer parameters", "of": {"nucleus": "119Sn"}, "method": {"name": "r²SCAN", "program": "dft", "known_error": "In our tests its isomer shifts missed 27 measured ones by 0.12 mm/s on average, and its splittings were typically a quarter off, and too large for tin(II)."}, "notes": ["The parameters are for atoms at rest. Velocities are for the γ ray of 23.87 keV. The splitting has the sign of eQVzz, for the excited level's tabulated quadrupole moment Q of −132 mb (Stone, IAEA, INDC(NDS)-0833, 2021). A site's number counts its element's sites in the structure's order.", "The isomer shift is against CaSnO₃ or SnO₂, from the density at the nucleus by a straight line that is fitted to the measured shifts of 27 sites. How well it ranks similar crystals hasn't been tested.", "Spin–orbit coupling is left out, which can move the gradients at and beside Sn. In our tests it moved some heavy elements' by next to nothing, and Bi's in Bi₂Se₃ by over half."], "values": {"sites": {"Sn1": {"isomer_shift_mm_per_s": 1.77, "quadrupole_splitting_mm_per_s": 1.09, "Vzz_1e21_V_per_m2": -13.2, "asymmetry": 0, "Vzz_axis": "along c"}, "Sn2": {"isomer_shift_mm_per_s": 1.76, "quadrupole_splitting_mm_per_s": 1.2, "Vzz_1e21_V_per_m2": -14.5, "asymmetry": 0, "Vzz_axis": "along c"}, "Sn3": {"isomer_shift_mm_per_s": 1.77, "quadrupole_splitting_mm_per_s": 0.4, "Vzz_1e21_V_per_m2": -4.86, "asymmetry": 0.04, "Vzz_axis": "at right angles to c"}}, "mean_isomer_shift_mm_per_s": 1.77}, "structure": {"cell": {"a": 4.513, "c": 11.479}, "sites": [["La", "2g", 0, 0.5, 0.254], ["Mg", "1a", 0, 0, 0], ["Pd", "1b", 0.5, 0.5, 0], ["Pd", "2g", 0, 0.5, 0.6281], ["Sn", "1c", 0.5, 0.5, 0.5], ["Sn", "1d", 0, 0, 0.5], ["Sn", "2g", 0, 0.5, 0.8573]], "relaxed_in": "r²SCAN", "starting_structure": "a calculated one from the Alexandria database"}, "ground_state": {"method": "r²SCAN", "program": "dft", "energy_above_hull_meV_per_atom": 17, "magnetic_order": "none"}, "notes_on_the_results": {"notes": ["By Löwdin's projections, Sn1's valence shell holds 1.37 s and 2.80 p electrons, of which the p orbital along the axis of Vzz holds 1.07 electrons, and the two across it 0.86 each on average; Sn2's valence shell holds 1.37 s and 2.79 p electrons, of which the p orbital along the axis of Vzz holds 1.08 electrons, and the two across it 0.86 each on average; Sn3's valence shell holds 1.45 s and 3.34 p electrons, of which the p orbital along the axis of Vzz holds 1.19 electrons, and the two across it 1.07 each on average. These counts move charge from anions to cations, so they compare only between sites with like neighbours, and to about 0.03 electron. In our tests such counts followed large changes of a gradient, but not always those of about 10%. In a few test crystals an s electron was worth about +3.6 mm/s of shift, and a p electron −0.4."]}, "run_times": {"this_property": ["r²SCAN single point with electric field gradients (10 atoms, 1,620 k-points): 37 s on 16 vCPUs (AMD EPYC).", "r²SCAN single point with electric field gradients (10 atoms, 784 k-points): 62 s on 4 vCPUs (AMD EPYC).", "r²SCAN single point (10 atoms, 384 k-points): 49 s on 4 vCPUs (AMD EPYC).", "Together these used 17 vCPU-minutes."]}}